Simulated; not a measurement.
{"formula": "Sc2CoAgGa4", "space_group": "Amm2", "property": "relaxed structure and formation energy", "method": {"name": "r²SCAN", "program": "dft", "known_error": "On magnetic metals in our tests, it missed measured formation enthalpies by 0.08 eV per atom and volumes by 2% on average. Its competing phases and elements may have used any of our builds. Put on one zero, their energies agreed within 0.13 meV per atom in nine of ten, but about one magnetic run in fifty ended in another state."}, "notes": ["A learned potential took the relaxation's first steps, and DFT finished it. No distortion of lower symmetry was looked for, except any that an order of spins or orbitals brings, so the crystal may be unstable against one.", "The hull is built from a list of measured and predicted phases of these elements, in the same method. Most of those were relaxed by a learned potential and then loosely by DFT, which in a few left the potential's cell as it was.", "In our tests the cohesive energies of 22 transition metals missed by 0.4 eV per atom on average, and a compound carries its elements' errors in proportion.", "The states at the Fermi level are averaged over about 0.1 eV.", "A label such as Sc1 counts that element's sites, in the structure's order.", "The formation energy is relative to hcp Sc (ferromagnetic in r²SCAN, unlike the real metal; the moments lower that metal by about 40 meV per Sc atom), ferromagnetic fcc Co (lower in r²SCAN than its usual form), fcc Ag and α-Ga.", "Our list of phases has no other structure of this formula, so none was compared.", "r²SCAN puts the magnetic metals Cr, Fe and Co too low in energy beside many of their compounds, so one that has been made can seem unstable, most of all where that element is among its competing phases. In our tests, the formation energies of CoSb, Co₂P, Zr₂Co, HfCo₂, FeGe, FeSi and Cr₃Si lay about 0.1 to 0.2 eV per atom above measured ones, but those of Pt's alloys with Cr or Fe (CrPt₃, FePt, FePt₃ and Fe₃Pt) lay about as far below."], "caution": "Some of these results are doubtful; see the notes after them.", "values": {"formation_energy_eV_per_atom": -0.435, "energy_above_hull_meV_per_atom": 84, "cohesive_energy_eV_per_atom": 3.81, "band_gap_eV": 0.0, "states_at_fermi_level_per_eV_per_atom": 0.42, "unenhanced_sommerfeld_coefficient_mJ_per_K2_per_mol_of_atoms": 0.98, "density_g_per_cm3": 6.76, "volume_Å3_per_atom": 16.45, "magnetic_order": "antiferromagnetic", "kind_of_order_is_decided_in_this_method": false, "net_moment_μB_per_formula_unit": 0.0, "dimensions_of_bonding": 3, "is_polar": true, "nearest_neighbours_Å": {"Co–Ga": 2.45, "Ga–Ga": 2.47, "Ag–Ga": 2.58, "Sc–Co": 2.7, "Sc–Ag": 2.8}, "neighbours": {"Sc1": "3 Co (1 at 2.70 and 2 at 3.01 Å), 10 Ga (4 at 2.85, 4 at 3.13 and 2 at 3.14 Å), 2 Ag at 3.47 Å and 2 Sc at 3.59 Å", "Sc2": "3 Ag (1 at 2.80 and 2 at 2.94 Å), 10 Ga (4 at 2.92, 2 at 3.09 and 4 at 3.28 Å), 2 Co at 3.44 Å and 2 Sc at 3.59 Å", "Co": "6 Ga (2 at 2.45 and 4 at 2.52 Å) and 3 Sc (1 at 2.70 and 2 at 3.01 Å)", "Ag": "6 Ga (2 at 2.58 and 4 at 2.60 Å) and 3 Sc (1 at 2.80 and 2 at 2.94 Å)", "Ga1": "2 Ga at 2.47 and 2.63 Å, 2 Co at 2.52 Å, 1 Ag at 2.58 Å and 5 Sc (2 at 2.92, 2 at 3.13 and 1 at 3.14 Å)", "Ga2": "1 Co at 2.45 Å, 2 Ag at 2.60 Å, 2 Ga at 2.63 and 2.77 Å and 5 Sc (2 at 2.85, 1 at 3.09 and 2 at 3.28 Å) [2 more Ga at 3.18 Å]"}, "shortest_distances_of_other_pairs_Å": {"Co–Ag": 3.96}, "lowest_mixture_of_other_formulas": [{"formula": "Sc3CoGa5", "space_group": "P-62m", "share_of_atoms": 0.665, "formation_energy_eV_per_atom": -0.651, "structure_is_by_analogy": true}, {"formula": "Sc2Co3Ga9", "space_group": "Cmcm", "share_of_atoms": 0.186, "formation_energy_eV_per_atom": -0.427, "structure_is_by_analogy": true}, {"formula": "Ag", "share_of_atoms": 0.125}, {"formula": "ScCo6Ga6", "space_group": "Immm", "share_of_atoms": 0.025, "formation_energy_eV_per_atom": -0.296, "structure_is_by_analogy": true}], "energy_above_that_mixture_meV_per_atom": 84}, "structure": {"cell": {"a": 6.475, "b": 4.167, "c": 9.753}, "sites": [["Sc", "2a", 0, 0, 0], ["Sc", "2b", 0.5, 0, 0.1579], ["Co", "2a", 0, 0, 0.2766], ["Ag", "2b", 0.5, 0, 0.8708], ["Ga", "4c", 0.1905, 0, 0.7035], ["Ga", "4c", 0.2857, 0, 0.441]], "relaxed_in": "r²SCAN", "before_relaxation": {"source": "a calculated one from the Open Quantum Materials Database", "space_group": "Amm2", "cell": {"a": 6.587, "b": 4.165, "c": 9.815}, "sites": [["Sc", "2a", 0, 0, 0], ["Sc", "2b", 0.5, 0, 0.1544], ["Co", "2a", 0, 0, 0.2779], ["Ag", "2b", 0.5, 0, 0.8676], ["Ga", "4c", 0.1902, 0, 0.7039], ["Ga", "4c", 0.2847, 0, 0.441]]}}, "notes_on_the_results": {"notes": ["The magnetic order is undecided, since the lowest states are too close to rank with confidence. Only some starts reach its moments, and DFT often gives such a metal moments that the real one lacks, so this one's may not be real."]}, "run_times": {"relaxation_and_ground_state": ["The learned potential PET-OMat, first guess at the structure, which DFT may not use (8 atoms): 11 s on 4 vCPUs (AMD EPYC).", "r²SCAN single point, 11 runs (8 atoms): from 8 s (72 k-points, spin-polarised) to 48 s (800 k-points) on 4 vCPUs, summing to 4.5 min.", "r²SCAN single point, 6 runs (16 atoms, spin-polarised): from 24 s (120 k-points, light settings) to 87 s (150 k-points, light settings) on 16 vCPUs, summing to 4.0 min.", "r²SCAN relaxation, 6 runs: from 19 s (8 atoms, 750 k-points, 4 steps) to 3.4 min (16 atoms, 400 k-points, spin-polarised, 5 steps) on 16 vCPUs, summing to 5.6 min.", "r²SCAN single point with band energies (16 atoms, 400 k-points, bands at 270 k-points, spin-polarised): 2.1 min on 16 vCPUs (AMD EPYC).", "Together these used 3.4 vCPU-hours."]}}